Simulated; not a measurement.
{"formula": "BaSO3", "space_group": "P2_1/m", "property": "spin–orbit splittings at the band edges", "method": {"name": "r²SCAN with spin–orbit coupling", "program": "dft", "known_error": "In our tests on 11 semiconductors with no atom heavier than tellurium, r²SCAN's split-off energies were typically 5% under the measured ones (in Carrier and Wei, arXiv:cond-mat/0403409), while its gaps are usually too narrow, and its spin splittings have had only one test against measurement (Sakano et al., arXiv:1205.3005)."}, "notes": ["The bands, and so the gap, were made self-consistent with spin–orbit coupling, with no atom moved.", "The crystal has an inversion, which with time reversal keeps every level twofold, so no band's spins are split.", "Coordinates of k are in the reciprocal axes of the conventional cell.", "The remaining notes are on the crystal's structure and ground state.", "The gap in r²SCAN is typically 20 to 30% too narrow, by our tests."], "values": {"r²SCAN_gap_without_the_coupling_eV": 4.84, "r²SCAN_gap_with_the_coupling_eV": 4.84, "valence_top_at": "near k = (0.5, 0.25, −0.5)", "conduction_bottom_at": "near k = (0.5, 0.42, −0.5)", "valence_spin_splitting_meV": 0, "valence_spin_splitting_coefficient_α_eV_Å": 0, "conduction_spin_splitting_meV": 0, "conduction_spin_splitting_coefficient_α_eV_Å": 0}, "structure": {"cell": {"a": 4.665, "b": 5.499, "c": 6.637, "beta": 105.99}, "sites": [["Ba", "2e", 0.1579, 0.25, 0.2736], ["S", "2e", 0.4224, 0.25, 0.8252], ["O", "2e", 0.764, 0.25, 0.8702], ["O", "4f", 0.32, 0.0299, 0.6814]], "relaxed_in": "r²SCAN", "starting_structure": "a calculated one from the Open Quantum Materials Database"}, "ground_state": {"method": "r²SCAN", "program": "dft", "energy_above_hull_meV_per_atom": 86, "magnetic_order": "none"}, "notes_on_the_results": {"notes": ["Without the coupling, neither edge is a threefold level that lies clear of the other bands, so no split-off energy is given."]}, "run_times": {"this_property": ["r²SCAN+SOC single point with band energies (10 atoms, 60 k-points, with a search for the band edges over many further k-points): 14 s on 16 vCPUs (AMD EPYC)."]}}